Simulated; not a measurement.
{"formula": "MnRhPtCu", "space_group": "Pmmm", "property": "altermagnetism and spin splitting", "method": {"name": "r²SCAN", "program": "dft", "known_error": "Its classing of a given order agreed with a second analysis for all 137 antiferromagnets in our tests, so it is as sure as the calculated order and structure."}, "notes": ["The values leave out spin–orbit coupling.", "The remaining notes are on the crystal's structure and ground state.", "r²SCAN can give a metal moments that are too large, or that the real one lacks, and can choose the wrong order."], "values": {"is_altermagnet": false, "largest_spin_moment_within_a_sphere_μB": 3.87}, "structure": {"cell": {"a": 3.596, "b": 3.851, "c": 3.945}, "sites": [["Mn", "1a", 0, 0, 0], ["Rh", "1f", 0.5, 0.5, 0], ["Pt", "1d", 0.5, 0, 0.5], ["Cu", "1g", 0, 0.5, 0.5]], "relaxed_in": "r²SCAN", "starting_structure": "a calculated one from the Alexandria database"}, "ground_state": {"method": "r²SCAN", "program": "dft", "energy_above_hull_meV_per_atom": 55, "magnetic_order": "antiferromagnetic"}, "notes_on_the_results": {"notes": ["In the calculated order, spins are opposed in all of the Mn–Mn pairs at 3.60 Å and in all at 3.85 Å. The real crystal's pattern can be another.", "It isn't an altermagnet, since a translation takes one spin's atoms to the other's, which makes the two spins' bands the same at every k-point. None of the orders that were searched is one."]}}